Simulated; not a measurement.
{"formula": "CrCoAs", "space_group": "P-62m", "property": "magnetocrystalline anisotropy and orbital moments", "method": {"name": "r²SCAN with spin–orbit coupling, in the projected form, by second variation, summed by tetrahedra, without the spins' canting", "program": "dft", "known_error": "On 20 ferromagnetic metals in our tests, given their measured structures and orders, it had the measured easy direction for 16 and the anisotropy constant within a factor of two for 10, but another order can reverse its sign. r²SCAN has no unique form for spins that can tilt. On 60 random magnets with small cells, in the DFT code but with smearing, older PAW data and coarser k-meshes, the spin–orbit part in its multicollinear form, which we trust less, differed from the projected form's by a median of 21%, and had the other sign for 6."}, "notes": ["The anisotropy field is 2K/M, the magnetic hardness is √(K/μ₀M²), and the bound on the energy product is for a coercivity as large as that field.", "The anisotropy is for 0 K, and includes the dipolar energy. We haven't tested the orbital moments against measurements.", "An element's sites are numbered as they come in the structure.", "The remaining notes are on the crystal's structure and ground state.", "r²SCAN puts the magnetic metals Cr, Fe and Co too low in energy beside many of their compounds, so one that has been made can seem unstable, most of all where that element is among its competing phases.", "r²SCAN can give a metal moments that are too large, or that the real one lacks, and can choose the wrong order.", "r²SCAN's large moments on Cr made several metals' volumes over 5% too large in our tests."], "caution": "The crystal's structure or ground state is in some doubt; see the notes after the results.", "values": {"anisotropy_constant_MJ_per_m3": 0.19, "anisotropy_energy_meV_per_magnetic_atom": 0.024, "easy_axis": "c", "direction_is_clear_of_the_k_point_error": true, "anisotropy_field_T": 0.38, "magnetic_hardness_parameter": 0.39, "bound_on_the_energy_product_kJ_per_m3": 267, "spin_magnetisation_T": 1.26, "orbital_moments_μB": {"spins along c": {"Cr": -0.003, "Co": 0.037, "As1": 0.002, "As2": 0.002}, "spins along a": {"Cr": -0.006, "Co": 0.039, "As1": 0.001, "As2": 0.003}}}, "structure": {"cell": {"a": 6.285, "c": 3.498}, "sites": [["Cr", "3f", 0.402, 0, 0], ["Co", "3g", 0.751, 0, 0.5], ["As", "1a", 0, 0, 0], ["As", "2d", "1/3", "2/3", 0.5]], "relaxed_in": "r²SCAN", "starting_structure": "a calculated one from the Materials Project"}, "ground_state": {"method": "r²SCAN", "program": "dft", "energy_above_hull_meV_per_atom": 47, "magnetic_order": "ferromagnetic"}, "notes_on_the_results": {"notes": ["Spin–orbit coupling is added to the collinear state by second variation. In r²SCAN the spin moments within atomic spheres are Cr 3.13, Co 1.11, As1 −0.05, As2 −0.14 μB. The magnetic atoms are taken to be those of Cr and Co.", "The easy axis is c. Spins at right angles to it, along a, cost 0.0240 meV per magnetic atom more, so K = 0.192 MJ/m³, to within about 0.013 from the k-points and how they are summed.", "In meV per magnetic atom, the energy along a less that along c is made of +0.0232 from spin–orbit coupling in second variation with smearing, +0.0019 from removing the smearing and −0.0012 from the dipolar fields between the atoms (without a sample's shape). Half the change in each element's spin–orbit energy is Cr −0.0262, Co +0.0383, As +0.0115. That splits what two elements cause together equally between them, and would add up to the first part if second order were exact.", "Orbital moments are means over a site's atoms, projected on orthogonalised (Löwdin) atomic orbitals, in second variation, and positive where parallel to the atom's spin.", "The dipolar part is summed over the spin density of the run without spin–orbit coupling. It leaves out each atom's field on itself, taking an atom to be all the points that lie nearest to it. With touching spheres as the atoms, it would be −0.0011 meV per magnetic atom, in place of −0.0012.", "In its projected form, r²SCAN sees the spin density only along the direction that is being tested, so a tilt of the spins away from that direction has no exchange field. Symmetry lets the spins cant when they lie along some of these directions. The projected form leaves out the energy of that canting, which can exceed the whole anisotropy, and reverse its sign.", "The finest k-mesh has 3,168 points. The directions' energies are summed on it by tetrahedra, which have no smearing but converge more slowly with the k-mesh. The density, the spin and orbital moments and the elements' shares have a Gaussian smearing of 0.1 eV. The PAW data and the cutoff, of 561 eV, are the defaults of the DFT code.", "The remaining notes are on the crystal's structure and ground state.", "Another structure of this formula, one built by analogy with a form of MnCoAs, in space group Pnma, lies 12 meV per atom below the crystal."]}, "run_times": {"this_property": ["r²SCAN single point (9 atoms, 396 k-points, spin-polarised): 30 s on 4 vCPUs (Intel Xeon).", "NumPy and SciPy, dipolar sum over the spin density: 4 s on 4 vCPUs (Intel Xeon).", "r²SCAN single point with force-theorem magnetic anisotropy, continued from the converged state (9 atoms, 396 k-points, 3,168-point k-mesh for the non-self-consistent bands, spin-polarised): 3.2 min on 4 vCPUs (Intel Xeon).", "Together these used 15 vCPU-minutes."]}}